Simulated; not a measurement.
{"step": "HCl* → Cl* + H*", "face": "NiSi(111)", "about": "Part of a network of reactions for the thermal atomic layer deposition of NiSi on itself. The slab was cut from the crystal at rev-vdW-DF2's lattice (a = 5.156, b = 3.364, c = 5.600 Å), and is 8.2 Å thick, with its lowest 57% of atoms held and Ni and Si outermost. In rev-vdW-DF2 it had the lowest surface energy, by only 1 to 3%, of 39 endings of 9 low-index faces that aren't polar, each in its smallest cell, at chemical potentials midway between those of the film's equilibria with its two neighbouring solids. In rev-vdW-DF2's tests of this slab with Cl, CO and an adatom, a finer k-mesh than the energies' moved an energy of adsorption by up to 0.01 eV (0.8%), a wider cell (where the site was the same) by 0.009 eV (0.7%), and more held layers by 0.03 eV (2.3%), where the percentages are of those energies' mean size.", "method": "Plane-wave PAW DFT in our DFT code. rev-vdW-DF2 made the structures and vibrations, from starts that learned potentials proposed, and r²SCAN+rVV10, optB88-vdW and RPBE are single points on those structures. optB88-vdW is close kin to rev-vdW-DF2, so their agreement shows little, and RPBE has no dispersion, so it binds large fragments too weakly. A star marks what is adsorbed. Each fragment is alone in its cell on a clean face, where a film that grows is crowded and rough. Energies are electronic, with no zero-point energy unless they say so. The slab is Ni42Si48, with its lowest 51 atoms held, in a cell of 1.16 nm² by 25 Å, with a dipole correction. Its k-mesh is 2×2 shifted for structures and 3×3 shifted for energies, which are extrapolated from a Gaussian smearing of 0.2 eV. Each energy had a search for lower electronic states. rev-vdW-DF2's also tested for a magnet, and the other methods have spin only where it found one. Wavenumbers are with the slab held still, so by the reduced mass the stretch of a bond to one of its atoms is too low, by up to about half where that atom is much the lighter. Reactants and products are each at their lowest found, and apart, from runs that aren't among those timed here. Free molecules and solids were relaxed in rev-vdW-DF2 too, in cells and meshes of their own, and each method has one cutoff for them and the slab. Atoms count as bonded within 1.22 times the sum of their covalent radii plus 0.1 Å, and hollows of different stacking aren't told apart.", "search": "The learned potential PET-MAD began 18 scans and 40 guesses with the bonds half made, and refined the lowest, which it also tried at 24 other places. Another learned potential climbed from 32 copies of the lowest tops. DFT tried 3 of the lowest paths, and a lower one may exist. Moves between sites and conformers are taken to be faster than the step. One calculator jumped between all these structures, which is the likely cause of any warning on its trajectory's energy.", "known_errors": ["Against 15 barriers of small molecules on Ru, Rh, Ir and NiAl, derived from measurements (three are those of functionals that match molecular beams, one of them RPBE), the mean absolute error was 0.41 eV (46% of the mean size) in rev-vdW-DF2, 0.50 (55%) in r²SCAN+rVV10, 0.35 (39%) in optB88-vdW and 0.16 (18%) in RPBE. On average rev-vdW-DF2 put the 7 from the gas 0.56 eV (77%) too low, the 5 splittings on the surface 0.29 eV (31%) too low and the 3 recombinations 0.28 eV (22%) too high. In rev-vdW-DF2, 29 differences between them of over 0.2 eV (0.87 on average) were 58% off, and 86% had the right sign. So rev-vdW-DF2 missed our pass mark (0.2 eV and 25%, with differences under 50% off and 85% right in sign). RPBE met it. Trends between faces are barely tested. No measured case had a halogen, a precursor or a large ligand, or was on Mo or a silicide.", "A random 162 steps were searched again on PET-MAD alone, about three times as hard and from another seed. In rev-vdW-DF2 its top was over 0.1 eV lower (about 14% of a typical barrier) in 24, and that much higher in 11. Only 10 of the lower ones were converged saddles that lead to the products, and those were at most 0.5 eV lower.", "As a test of the program alone, VASP made r²SCAN+rVV10 single points on the same structures for 1099 steps of smaller fragments without spin. Its barriers differed from our DFT code's by a mean 0.004 eV (0.6% of their mean size), and by at most 0.03."], "outcome": "The top is a saddle that was converged on DFT's forces, with a negative curvature along its mode. DFT relaxations from its two sides gave the structures before and after it. Those could stop at 0.05 eV/Å, so either may be a shelf and no true minimum.", "top_above_the_reactants_eV": {"rev-vdW-DF2": 0.06, "r²SCAN+rVV10": 0.01, "optB88-vdW": 0.1, "RPBE": 0.14, "range": "0.13 eV, of values near zero (0.09 eV without RPBE)"}, "top_above_the_free_molecule_eV": {"rev-vdW-DF2": -0.22, "r²SCAN+rVV10": -0.28, "optB88-vdW": -0.21, "RPBE": 0.18, "range": "0.46 eV, 207% of their mean size (0.07 eV without RPBE)", "signs": "differ, but only by RPBE's"}, "reaction_energy_eV": {"rev-vdW-DF2": -1.89, "r²SCAN+rVV10": -2.16, "optB88-vdW": -1.92, "RPBE": -1.82, "range": "0.34 eV, 17% of their mean size (0.27 eV without RPBE)", "signs": "agree"}, "rates": {"about": "By transition-state theory, at kT/h over the highest in free energy of the top and the two sides, with no tunnelling, diffusion or count of equivalent paths. Where two fragments meet, a constant is per site, and is to be multiplied by both coverages. The adsorbate's atoms vibrate harmonically on a rigid slab, with imaginary modes and those under 50 cm⁻¹ raised to that, which understates the entropy of what is loosely bound.", "°C": [200, 300, 400], "forward": {"rev-vdW-DF2_zero_point_change_to_the_top_eV": -0.04, "rev-vdW-DF2_prefactor_over_the_top_at_300_°C_per_s": "5.9e+11", "log10_rate_constant_per_s": {"rev-vdW-DF2": [11.6, 11.6, 11.6], "r²SCAN+rVV10": [12.1, 12.0, 12.0], "optB88-vdW": [11.2, 11.3, 11.3], "RPBE": [10.7, 10.9, 11.0], "range": [1.4, 1.1, 1.0], "range_without_RPBE": [0.9, 0.7, 0.7]}}, "backward": {"rev-vdW-DF2_zero_point_change_to_the_top_eV": -0.06, "rev-vdW-DF2_prefactor_over_the_top_at_300_°C_per_s": "9.1e+12", "log10_rate_constant_per_s": {"rev-vdW-DF2": [-7.1, -3.6, -1.1], "r²SCAN+rVV10": [-9.5, -5.6, -2.8], "optB88-vdW": [-7.9, -4.3, -1.7], "RPBE": [-7.3, -3.7, -1.2], "range": [2.4, 2.0, 1.7], "range_without_RPBE": [2.4, 2.0, 1.7]}}, "from_the_gas": {"about": "Of an ideal gas that is trapped at every collision, and then either leaves or takes this step, on 15 sites a nm².", "collisions_per_site_and_s_at_10_Pa": [13000.0, 12000.0, 11000.0], "log10_chance_per_collision": {"rev-vdW-DF2": [-0.2, -0.4, -0.6], "r²SCAN+rVV10": [-0.1, -0.2, -0.3], "optB88-vdW": [-0.3, -0.5, -0.7], "RPBE": [-4.2, -3.8, -3.5], "range": [4.1, 3.6, 3.2], "range_without_RPBE": [0.2, 0.3, 0.4]}}}, "in_rev-vdW-DF2": {"apart": {"HCl*": "no bond to the slab", "Cl*": "Cl to 1 Si", "H*": "H to 1 Si"}, "along_the_path": {"before": {"eV_against_the_top_on_the_structures_mesh": -0.06, "parting_Cl1–H2_Å": 1.32, "bonded": "no bond to the slab"}, "top": {"eV_against_the_top_on_the_structures_mesh": 0.0, "parting_Cl1–H2_Å": 1.4, "bonded": "Cl to 1 Si"}, "after": {"eV_against_the_top_on_the_structures_mesh": -1.24, "parting_Cl1–H2_Å": 2.74, "bonded": "Cl to 1 Si; H to 1 Si"}}, "at_the_top": {"bonds_to_the_slab_Å": {"Cl1–Si(s)": [2.63]}, "own_bonds_Å": {"Cl1–H2": 1.4}, "bader_charge_e": -0.11, "bader_charges_e": {"Cl1": -0.35, "H2": 0.24}, "work_function_eV": {"clean": 4.92, "with_it": 4.84}, "largest_move_of_a_slab_atom_Å": 0.1, "wavenumbers_cm-1": "106i 60 99 314 611 1494", "structure_Å": "Cl1 0.00 0.00 2.20; H2 -1.11 -0.30 1.42; Si(s) 1.22 -0.33 -0.10"}}, "notes": ["No barrier was sought between the gas and its adsorbed state."], "run_times": ["a search for a fragment's poses with the learned potential PET-MAD (92 atoms): 257 s on 16 vCPUs (AMD EPYC).", "a search for a step's saddles with the learned potential PET-MAD (92 atoms): 2,029 s on 16 vCPUs (AMD EPYC).", "rev-vdW-DF2 search for a saddle and its ends in our DFT code, with the learned potential PET-MAD choosing the steps (92 atoms): 874 s on 16 vCPUs (AMD EPYC).", "rev-vdW-DF2 relaxation of a slab in our DFT code (90 atoms): 40 s on 16 vCPUs (AMD EPYC).", "rev-vdW-DF2 single point on a slab in our DFT code, with a search for lower electronic states, 3 runs (90 to 92 atoms): 27 to 409 s each on 16 vCPUs (AMD EPYC).", "r²SCAN+rVV10 single point on a slab in our DFT code, with a search for lower electronic states, 2 runs (90 to 92 atoms): 126 to 167 s each on 16 vCPUs (AMD EPYC).", "optB88-vdW single point on a slab in our DFT code, with a search for lower electronic states, 2 runs (90 to 92 atoms): 44 to 71 s each on 16 vCPUs (AMD EPYC).", "RPBE single point on a slab in our DFT code, with a search for lower electronic states, 2 runs (90 to 92 atoms): 29 to 53 s each on 16 vCPUs (AMD EPYC).", "searches for saddles and their ends with a learned potential, and not DFT (92 atoms): 24 s on one shared H100.", "rev-vdW-DF2 force constants of an adsorbate by finite differences in our DFT code (92 atoms): 208 s on 16 vCPUs (AMD EPYC)."]}